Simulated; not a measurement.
{"formula": "TeO2", "space_group": "P2_12_12_1", "property": "core-level binding energy in X-ray photoemission", "of": {"line": "O 1s"}, "method": {"name": "HSE06 without the valence electrons' spin–orbit coupling, with a core electron taken out of one atom in a supercell of 48 atoms, and the valence electrons relaxed (ΔSCF)", "program": "dft", "known_error": "In our tests without moments, this calculation in HSE06 missed 25 measured lines of B to Ti by 0.45 eV on average, mostly on the low side."}, "notes": ["The hole leaves the supercell charged. The DFT code adds 0.50 eV for its periodic images, with the electrons' permittivity of 4.4 to 4.9 that it gives in r²SCAN.", "Counted from the valence band's top, an energy tells as much of that top as of the atom's charge, and a spectrum that is counted from the Fermi level would lie higher.", "The sites of O are numbered as the structure lists them, and a value without a site is the mean over its atoms.", "The energies are the calculation's own, with no measured line to set their scale. In the supercell, the DFT code's search for a lower state of the electrons was off. Satellites, vibrations and surfaces are left out.", "The remaining notes are on the crystal's structure and ground state.", "The gap in r²SCAN is typically 20 to 30% too narrow, by our tests.", "With spin–orbit coupling a gap in r²SCAN is usually too narrow, so it needn't be nearer the real one than the gap without."], "structure": {"cell": {"a": 4.433, "b": 4.882, "c": 8.785}, "sites": [["Te", "4a", 0.1184, 0.0321, 0.3975], ["O", "4a", 0.1712, 0.2464, 0.2246], ["O", "4a", 0.2252, 0.3572, 0.5397]], "relaxed_in": "r²SCAN", "starting_structure": "a measured one from the Crystallography Open Database"}, "values": {"binding_energy_from_the_valence_band_top_eV": 527.49, "binding_energy_from_the_valence_band_top_by_site_eV": {"O1": 527.38, "O2": 527.6}, "counted_from": "the valence band's top"}, "ground_state": {"method": "r²SCAN", "program": "dft", "energy_above_hull_meV_per_atom": 0, "magnetic_order": "none"}, "notes_on_the_results": {"notes": ["The same calculation in plain r²SCAN gives a mean of 528.68 eV. Part of that difference is the core's own, and alike in all of the element's crystals."]}, "run_times": {"this_property": ["HSE06 single point (12 atoms, 36 k-points): 17 s on 16 vCPUs (AMD EPYC).", "r²SCAN DFPT permittivity and Born charges with their ground state (12 atoms, 48 k-points, further k-points of its own for the field's response): 16 s on 16 vCPUs (AMD EPYC).", "pydefect, image-charge correction: 4 s on 4 vCPUs (AMD EPYC).", "HSE06 ΔSCF core-level binding energy from a ground state and a spin-polarised core-hole run, 2 runs (48 atoms, 9 k-points): 28 to 31 min each on 16 vCPUs (AMD EPYC).", "r²SCAN single point (12 atoms, 36 k-points): 9 s on 4 vCPUs (AMD EPYC).", "r²SCAN ΔSCF core-level binding energy from a ground state and a spin-polarised core-hole run, 2 runs (48 atoms, 9 k-points): 76 s each on 16 vCPUs (AMD EPYC).", "Together these used 17 vCPU-hours."]}}